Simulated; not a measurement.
{"formula": "Sc3Si", "space_group": "P4_2/n", "property": "magnetic moments under pressure", "method": {"name": "r²SCAN, from cells of slightly less and more volume with the shape and atoms relaxed, at 0 K", "program": "dft", "known_error": "In our tests of r²SCAN on three strongly magnetic metals, the net moment's fall with pressure was within 12% of the measured one in two of them, but three times too small in YFe₂, and in 29 crystals whose d ln m/d ln V was 1 or more, another meta-GGA found no magnetic order in half, and typically differed by a factor of two in the rest."}, "caution": "Some of these results are doubtful; see the notes after them.", "structure": {"origin_choice": 2, "cell": {"a": 11.06, "c": 5.64}, "sites": [["Sc", "8g", 0.034, 0.5834, 0.2279], ["Sc", "8g", 0.1114, 0.2106, 0.0313], ["Sc", "8g", 0.1344, 0.6651, 0.7147], ["Si", "8g", 0.0484, 0.2006, 0.5341]], "relaxed_in": "r²SCAN", "starting_structure": "a calculated one from the Alexandria database"}, "values": {"log_moment_slope_with_log_volume": 0.94, "hydrostatic_bulk_modulus_GPa": 78.1}, "ground_state": {"method": "r²SCAN", "program": "dft", "energy_above_hull_meV_per_atom": 36, "magnetic_order": "ferromagnetic", "kind_of_order_is_decided_in_this_method": false}, "notes_on_the_results": {"notes": ["With 2% less and more volume (steps of 0.02 in ln V), and the shape and atoms relaxed, in the same magnetic order, the pressure changes by +1.62 and −1.50 GPa, which is a bulk modulus of 78.1 GPa. Each 1% of volume changes a by 0.31% and c by 0.37%.", "The integral of the spin density's size, which is 0.33 μB per atom, changes by −2.00% when squeezed and by +1.77% when stretched, so d ln m/d ln V is 0.94. The net moment changes by −0.025 and +0.022 μB per formula unit.", "Its elastic constants didn't settle whether the structure is mechanically stable, and these results are for it with its symmetry kept.", "The remaining notes are on the crystal's structure and ground state.", "The magnetic order is undecided, since the lowest states are too close to rank with confidence. DFT often gives a metal weak moments that the real one lacks, so this one's may not be real."]}, "run_times": {"this_property": ["r²SCAN relaxation in a fixed cell, 5 runs (32 atoms, 160 k-points, spin-polarised): from 99 s (1 step) to 4.2 min (3 steps) on 16 vCPUs, summing to 15 min."]}}